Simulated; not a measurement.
{"formula": "Pd5InSe", "space_group": "P4/mmm", "property": "electron–phonon coupling and superconductivity", "method": {"name": "Harmonic phonons and their coupling to the electrons by linear response in r²SCAN, without spin–orbit coupling, and then the isotropic Eliashberg equations, with an assumed μ* of 0.13, the conventional value (arXiv:cond-mat/9604124), which we take at the phonons' root mean square energy", "program": "dft", "known_error": "In our tests on 39 superconductors it gave 0.3 to 5.5 times the measured transition temperature, and typically 1.3 times, on 20 its λ was typically 1.5 times the value inferred from experiment, and a few metals that hardly superconduct, or don't, got transitions of up to 12 K."}, "notes": ["The mesh of phonons stands for a supercell 12 Å wide. The electrons' smearing of 0.4 eV, with which the phonons were calculated, can hide a weak charge-density wave. For the sums over the Fermi surface, the phonons and their coupling were interpolated onto a much denser mesh.", "The anisotropic transition temperature is from equations that let the gap vary over the Fermi surface, and follow the density of states away from the Fermi level.", "A transition temperature of zero means that none was found down to 0.1 K."], "caution": "Some of these results are doubtful; see the notes after them.", "structure": {"cell": {"a": 4.048, "c": 7.064}, "sites": [["Pd", "1a", 0, 0, 0], ["Pd", "4i", 0, 0.5, 0.2788], ["In", "1c", 0.5, 0.5, 0], ["Se", "1b", 0, 0, 0.5]], "relaxed_in": "r²SCAN", "starting_structure": "a calculated one from the Materials Project"}, "values": {"electron_phonon_coupling_lambda": 0.35, "lambda_by_the_element_that_moves": {"Pd": 0.25, "In": 0.05, "Se": 0.05}, "three_lowest_branches_share_of_lambda_percent": 32, "most_strongly_coupled_share_of_the_zone_that_gives_half_of_lambda_percent": 36, "superconducting_temperature_K": 0.0, "superconducting_temperature_at_other_mu_star_K": {"0.10": 0.19, "0.16": 0}, "superconducting_temperature_anisotropic_K": 0.17, "sommerfeld_coefficient_with_phonon_enhancement_mJ_per_K2_per_mol_of_formula_units": 11, "states_of_both_spins_at_fermi_level_per_eV_per_atom": 0.52, "plasma_energy_eV": 3.4, "root_mean_square_fermi_speed_1e6_m_per_s": 0.38, "coupling_weighted_logarithmic_mean_phonon_energy_meV": 12, "coupling_weighted_root_mean_square_phonon_energy_meV": 14, "lambda_times_mean_square_phonon_energy_meV2": 72, "phonon_energy_below_which_half_of_lambda_lies_meV": 12, "highest_phonon_energy_meV": 28}, "ground_state": {"method": "r²SCAN", "program": "dft", "energy_above_hull_meV_per_atom": 1, "magnetic_order": "none"}, "notes_on_the_results": {"notes": ["The density of states is averaged over much less than 0.1 eV, and a mean over that range differs from it.", "With an eighth of the points on the mesh for the Fermi surface, λ comes out within 1%. The full mesh's density of states is within 3% of the converged one. The phonons' own mesh wasn't refined. At q = (0.5, 0, 0), q = (0.5, 0, 0.5), q = (0.5, 0.5, 0) and q = (0.5, 0.5, 0.5) in the reciprocal axes of the cell that is given, where a distortion would double the primitive cell, the phonons are merely interpolated, so an instability there could be missed."]}, "run_times": {"this_property": ["r²SCAN single point, 2 runs (7 atoms): 5 s (72 k-points) and 10 s (720 k-points) on 4 vCPUs (AMD EPYC).", "r²SCAN relaxation (7 atoms, 384 k-points, 2 steps): 10 s on 4 vCPUs (AMD EPYC).", "r²SCAN DFPT electron–phonon coupling with its ground state, Boltzmann resistivity and Eliashberg equations (7 atoms, 486 k-points, 18-point q-mesh, 9,216-point fine k- and q-mesh): 6.0 min on 60 vCPUs (Intel Xeon).", "Together these used 6.0 vCPU-hours."]}}